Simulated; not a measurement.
{"formula": "Al2SiO5", "space_group": "Pnnm", "property": "refractive index and optical absorption", "method": {"name": "r²SCAN by independent particles, moved to HSE06's gap, without excitons, local fields, phonons or spin–orbit coupling", "program": "dft", "known_error": "In our tests on 54 crystals with direct gaps over 1.2 eV, it missed the refractive index measured below the gap by 3% on average, while Abbe numbers were about a quarter too high, and absorption near the edge was often only half the measured."}, "notes": ["The onsets share the error of HSE06's gap. In our tests on 19 crystals other than halides to which it gave over 6 eV, HSE06 missed the measured gap, mostly an edge of absorption, by 0.65 eV on average, and was usually too narrow.", "The remaining notes are on the crystal's structure and ground state.", "The gap in r²SCAN is typically 20 to 30% too narrow, by our tests."], "values": {"refractive_index_at_long_wavelengths": 1.6, "electronic_permittivity": 2.57, "refractive_index_at_589_nm": 1.61, "refractive_index_at_589_nm_by_polarisation": {"along a": 1.62, "along b": 1.61, "along c": 1.61}, "birefringence_at_long_wavelengths": 0.01, "birefringence_at_589_nm": 0.011, "abbe_number": 87, "onset_of_direct_absorption_at_1_per_μm_eV": 7.17, "onset_above_band_gap_eV": 0.34, "onset_of_direct_absorption_at_10_per_μm_eV": 8.7, "direct_absorption_at_589_nm_per_μm": 0, "efficiency_of_an_ideal_solar_cell_0.5_μm_thick_by_direct_absorption_percent": 0.0}, "measured": ["The measured refractive index is 1.643, for light polarised along a (quoted by the Handbook of Mineralogy). In this crystal's measurements the axes have been renamed where needed, so that a, b and c should be those of about 7.80, 7.91 and 5.56 Å. The papers and the calculated cell may name them otherwise.", "The measured refractive index is 1.636, for light polarised along b (quoted by the Handbook of Mineralogy). In this crystal's measurements the axes have been renamed where needed, so that a, b and c should be those of about 7.80, 7.91 and 5.56 Å. The papers and the calculated cell may name them otherwise.", "The measured refractive index is 1.632, for light polarised along c (quoted by the Handbook of Mineralogy). In this crystal's measurements the axes have been renamed where needed, so that a, b and c should be those of about 7.80, 7.91 and 5.56 Å. The papers and the calculated cell may name them otherwise.", "An index that is measured with visible or near-infrared light lies above its long-wavelength limit, and the more so the nearer the light is to the gap.", "Measured: refractive index 1.639 (andalusite, at 589 nm, mean of principal indices).", "Measured: refractive index 1.638 (andalusite, single crystal, at 589 nm, mean of principal indices).", "Measured: refractive index 1.63 (andalusite, mean of principal indices).", "Measured: refractive index 1.638 (andalusite, at 589 nm, mean refractive index).", "Measured: refractive index 1.64 (andalusite, at 589 nm).", "Measured: refractive index 1.64 (andalusite, approximate average index).", "Measured: refractive index 1.639 (andalusite, at 589 nm, mean over directions).", "Measured: size of the birefringence 0.01 (andalusite, single crystal, average value for the natural mineral).", "Measured: size of the birefringence 0.01 (andalusite, single crystal, at 589 nm)."], "structure": {"cell": {"a": 7.791, "b": 7.897, "c": 5.558}, "sites": [["Al", "4e", 0, 0, 0.2418], ["Al", "4g", 0.1297, 0.3612, 0], ["Si", "4g", 0.2462, 0.7484, 0], ["O", "4g", 0.0773, 0.1371, 0], ["O", "4g", 0.1029, 0.5999, 0], ["O", "4g", 0.4247, 0.6376, 0], ["O", "8h", 0.2298, 0.8666, 0.2396]], "relaxed_in": "r²SCAN", "starting_structure": "a measured one from the Crystallography Open Database"}, "ground_state": {"method": "r²SCAN", "program": "dft", "energy_above_hull_meV_per_atom": 0, "magnetic_order": "none"}, "notes_on_the_results": {"notes": ["Every transition is moved up by 1.16 eV, which makes the least direct gap 6.83 eV, as in HSE06. That is also its band gap.", "The transition across r²SCAN's least direct gap, at Γ, is forbidden or nearly so: its Kane energy 2|p|²/m is under 0.01 eV. The first transition at that point whose mean Kane energy is 1 eV or more lies 0.17 eV higher.", "Direct absorption that is under 1 per μm, but can still matter in a thick piece, begins at the least direct gap of 6.83 eV.", "Some polarisation reaches 1 per μm at 7.03 eV, and at 8.07 eV all of them do, a spread of 1.04 eV. By axis, it is first reached at 7.03 eV along a, 7.46 eV along b and 8.07 eV along c.", "Up to 14 eV, the mean ε₂, smoothed, has a peak of 2.3 at 11.2 eV."]}, "run_times": {"this_property": ["HSE06 single point (32 atoms, 16 k-points): 43 s on 16 vCPUs (AMD EPYC).", "r²SCAN single point with independent-particle optics, 2 runs (32 atoms, 48 k-points): 28 s (1 k-point for the optics, 58 empty bands) and 12 min (86 empty bands) on 4 vCPUs (Intel Xeon).", "Together these used 62 vCPU-minutes."]}}